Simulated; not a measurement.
{"step": "Ir(hfac)* → Ir(CF3C(O)CC(CF3)O)* + H*", "abbreviations": {"hfac": "hexafluoroacetylacetonate, C5HO2F6"}, "face": "Ir(100)", "about": "Part of a network of reactions for the thermal atomic layer deposition of Ir on itself. The slab was cut from the crystal at rev-vdW-DF2's lattice (a = 3.859 Å), and is 7.7 Å thick, with its lowest 60% of atoms held. In rev-vdW-DF2 its surface energy is 22% above that of the lowest face that was tried, (111). In rev-vdW-DF2's tests of this slab with Cl, CO and an adatom, a finer k-mesh than the energies' moved an energy of adsorption by up to 0.009 eV (0.5%), a wider cell (where the site was the same) by 0.02 eV (0.9%), and more held layers by 0.06 eV (3.3%), where the percentages are of those energies' mean size. This face is as it was cut. A real clean Ir(100) takes on a denser, nearly hexagonal top layer, which many adsorbates undo, and which wasn't calculated.", "method": "Plane-wave PAW DFT in our DFT code. rev-vdW-DF2 made the structures and vibrations, from starts that learned potentials proposed, and r²SCAN+rVV10, optB88-vdW and RPBE are single points on those structures. optB88-vdW is close kin to rev-vdW-DF2, so their agreement shows little, and RPBE has no dispersion, so it binds large fragments too weakly. A star marks what is adsorbed. Each fragment is alone in its cell on a clean face, where a film that grows is crowded and rough. Energies are electronic, with no zero-point energy unless they say so. The slab is Ir125, with its lowest 75 atoms held, in a cell of 1.86 nm² by 25 Å, with a dipole correction. Its k-mesh is 2×2 shifted for structures and 3×3 shifted for energies, which are extrapolated from a Gaussian smearing of 0.2 eV. Each energy had a search for lower electronic states. rev-vdW-DF2's also tested for a magnet, and the other methods have spin only where it found one. Wavenumbers are with the slab held still, so by the reduced mass the stretch of a bond to one of its atoms is too low, by up to about half where that atom is much the lighter. Reactants and products are each at their lowest found, and apart, from runs that aren't among those timed here. Atoms count as bonded within 1.22 times the sum of their covalent radii plus 0.1 Å, and hollows of different stacking aren't told apart.", "search": "The learned potential PET-MAD began 18 scans and 40 guesses with the bonds half made, and refined the lowest, which it also tried at 24 other places. Another learned potential climbed from 32 copies of the lowest tops. DFT tried 3 of the lowest paths, and a lower one may exist. Moves between sites and conformers are taken to be faster than the step. One calculator jumped between all these structures, which is the likely cause of any warning on its trajectory's energy.", "known_errors": ["Against 15 barriers of small molecules on Ru, Rh, Ir and NiAl, derived from measurements (three are those of functionals that match molecular beams, one of them RPBE), the mean absolute error was 0.41 eV (46% of the mean size) in rev-vdW-DF2, 0.50 (55%) in r²SCAN+rVV10, 0.35 (39%) in optB88-vdW and 0.16 (18%) in RPBE. On average rev-vdW-DF2 put the 7 from the gas 0.56 eV (77%) too low, the 5 splittings on the surface 0.29 eV (31%) too low and the 3 recombinations 0.28 eV (22%) too high. In rev-vdW-DF2, 29 differences between them of over 0.2 eV (0.87 on average) were 58% off, and 86% had the right sign. So rev-vdW-DF2 missed our pass mark (0.2 eV and 25%, with differences under 50% off and 85% right in sign). RPBE met it. Trends between faces are barely tested. No measured case had a halogen, a precursor or a large ligand, or was on Mo or a silicide.", "In all 26 whole reactions that were checked against tabulated enthalpies (of metal halides, carbonyls and RuO₄), all four methods put the way from the gaseous precursor to the film too far uphill, by a mean 1.6 to 1.9 eV a molecule (47% to 57% of the mean size). Their spread doesn't show this error, and how it's shared among the steps is unknown.", "A random 162 steps were searched again on PET-MAD alone, about three times as hard and from another seed. In rev-vdW-DF2 its top was over 0.1 eV lower (about 14% of a typical barrier) in 24, and that much higher in 11. Only 10 of the lower ones were converged saddles that lead to the products, and those were at most 0.5 eV lower.", "As a test of the program alone, VASP made r²SCAN+rVV10 single points on the same structures for 1099 steps of smaller fragments without spin. Its barriers differed from our DFT code's by a mean 0.004 eV (0.6% of their mean size), and by at most 0.03."], "outcome": "The top is a saddle that was converged on DFT's forces, with a negative curvature along its mode. DFT relaxations from its two sides gave the structures before and after it. Those could stop at 0.05 eV/Å, so either may be a shelf and no true minimum.", "top_above_the_reactants_eV": {"rev-vdW-DF2": 0.82, "r²SCAN+rVV10": 0.86, "optB88-vdW": 0.88, "RPBE": 0.74, "range": "0.14 eV, 17% of their mean size (0.06 eV without RPBE)"}, "reaction_energy_eV": {"rev-vdW-DF2": -0.32, "r²SCAN+rVV10": -0.35, "optB88-vdW": -0.29, "RPBE": -0.43, "range": "0.14 eV, 40% of their mean size (0.06 eV without RPBE)", "signs": "agree"}, "rates": {"about": "By transition-state theory, at kT/h over the highest in free energy of the top and the two sides, with no tunnelling, diffusion or count of equivalent paths. Where two fragments meet, a constant is per site, and is to be multiplied by both coverages. The adsorbate's atoms vibrate harmonically on a rigid slab, with imaginary modes and those under 50 cm⁻¹ raised to that, which understates the entropy of what is loosely bound.", "°C": [200, 300, 400], "forward": {"rev-vdW-DF2_zero_point_change_to_the_top_eV": -0.16, "rev-vdW-DF2_prefactor_over_the_top_at_300_°C_per_s": "2.9e+13", "log10_rate_constant_per_s": {"rev-vdW-DF2": [6.3, 7.6, 8.6], "r²SCAN+rVV10": [5.9, 7.3, 8.3], "optB88-vdW": [5.6, 7.1, 8.1], "RPBE": [7.1, 8.3, 9.2], "range": [1.5, 1.2, 1.1], "range_without_RPBE": [0.7, 0.5, 0.5]}}, "backward": {"rev-vdW-DF2_zero_point_change_to_the_top_eV": -0.01, "rev-vdW-DF2_prefactor_over_the_top_at_300_°C_per_s": "7.0e+12", "log10_rate_constant_per_s": {"rev-vdW-DF2": [0.8, 2.9, 4.4], "r²SCAN+rVV10": [0.0, 2.3, 3.9], "optB88-vdW": [0.4, 2.6, 4.1], "RPBE": [0.5, 2.7, 4.2], "range": [0.8, 0.6, 0.5], "range_without_RPBE": [0.8, 0.6, 0.5]}}}, "in_rev-vdW-DF2": {"apart": {"Ir(hfac)*": "Ir to 4 Ir; C to 1 Ir (×3); O to 2 Ir", "Ir(CF3C(O)CC(CF3)O)*": "Ir to 4 Ir; O to 2 Ir; C to 1 Ir; C to 2 Ir", "H*": "H to 2 Ir"}, "along_the_path": {"before": {"eV_against_the_top_on_the_structures_mesh": -0.21, "parting_C4–H5_Å": 1.13, "bonded": "Ir to 4 Ir; C to 1 Ir (×2); O to 2 Ir"}, "top": {"eV_against_the_top_on_the_structures_mesh": 0.0, "parting_C4–H5_Å": 1.48, "bonded": "Ir to 4 Ir; C to 2 Ir; H to 1 Ir; C to 1 Ir; O to 2 Ir"}, "after": {"eV_against_the_top_on_the_structures_mesh": -0.93, "parting_C4–H5_Å": 2.94, "bonded": "Ir to 4 Ir; C to 2 Ir; H to 2 Ir; C to 1 Ir; O to 2 Ir"}}, "at_the_top": {"bonds_to_the_slab_Å": {"Ir1–Ir(s)": [2.5, 2.55, 2.58, 2.59], "C4–Ir(s)": [2.12, 2.21], "H5–Ir(s)": [1.68], "C6–Ir(s)": [2.22], "O7–Ir(s)": [2.1, 2.16]}, "own_bonds_Å": {"Ir1–O2": 2.05, "O2–C3": 1.26, "C3–C4": 1.47, "C4–C6": 1.51, "C6–O7": 1.36, "C6–C8": 1.54, "C8–F9": 1.36, "C8–F10": 1.35, "C8–F11": 1.34, "C3–C12": 1.54, "C12–F13": 1.35, "C12–F14": 1.34, "C12–F15": 1.35}, "bader_charge_e": -0.71, "bader_charges_e": {"Ir1": 0.23, "O2": -1.03, "C3": 0.83, "C4": -0.21, "C6": 0.5, "O7": -0.94, "C8": 1.78, "F9": -0.61, "F10": -0.64, "F11": -0.62, "C12": 1.79, "F13": -0.62, "F14": -0.61, "F15": -0.62}, "work_function_eV": {"clean": 5.81, "with_it": 5.69}, "d_band_centre_of_the_bonded_atoms_when_clean_eV": -2.03, "largest_move_of_a_slab_atom_Å": 0.17, "wavenumbers_cm-1": "844i 34 39 54 65 67 78 104 121 142 153 173 182 197 215 236 270 315 349 404 454 471 478 491 524 562 569 587 635 652 694 704 760 821 988 1046 1065 1097 1116 1130 1150 1202 1227 1414 1858", "structure_Å": "Ir1 0.00 0.00 1.72; O2 0.14 -1.56 3.03; C3 0.80 -2.61 2.80; C4 1.80 -2.73 1.72; H5 2.10 -4.17 1.69; C6 3.17 -2.14 1.92; O7 4.26 -2.90 1.61; C8 3.44 -1.34 3.21; F9 3.15 -2.12 4.29; F10 2.68 -0.23 3.30; F11 4.73 -0.98 3.31; C12 0.48 -3.79 3.74; F13 1.49 -4.69 3.77; F14 0.28 -3.34 4.99; F15 -0.64 -4.44 3.35; Ir(s) -1.32 -1.44 0.02; Ir(s) -1.33 1.33 0.08; Ir(s) 1.42 -1.41 0.10; Ir(s) 1.43 1.31 0.06; Ir(s) 1.44 -4.23 0.15; Ir(s) 4.20 -1.34 0.12; Ir(s) 4.22 -4.31 0.06"}}, "notes": ["Whatever has over nine atoms other than H is in a wider cell than the rest. Each energy is taken against its own cell's clean slab."], "run_times": ["a search for a fragment's poses with the learned potential PET-MAD (140 atoms): 1,617 s on 16 vCPUs (AMD EPYC).", "a search for a step's saddles with the learned potential PET-MAD (140 atoms): 1,294 s on 16 vCPUs (Intel Xeon).", "rev-vdW-DF2 search for a saddle and its ends in our DFT code, with the learned potential PET-MAD choosing the steps, 2 runs (140 atoms): 1,762 to 3,173 s each on 16 vCPUs (AMD EPYC, Intel Xeon).", "rev-vdW-DF2 relaxation of a slab in our DFT code (125 atoms): 186 s on 16 vCPUs (Intel Xeon).", "a run of our DFT code that needed more memory, 2 runs (125 to 140 atoms): 406 to 450 s each on 16 vCPUs (AMD EPYC, Intel Xeon).", "rev-vdW-DF2 single point on a slab in our DFT code, with a search for lower electronic states, 2 runs (125 to 140 atoms): 454 to 863 s each on 32 vCPUs (AMD EPYC, Intel Xeon).", "r²SCAN+rVV10 single point on a slab in our DFT code, with a search for lower electronic states, 2 runs (125 to 140 atoms): 405 to 607 s each on 16 vCPUs (AMD EPYC).", "optB88-vdW single point on a slab in our DFT code, with a search for lower electronic states, 2 runs (125 to 140 atoms): 155 to 339 s each on 16 vCPUs (AMD EPYC, Intel Xeon).", "RPBE single point on a slab in our DFT code, with a search for lower electronic states, 2 runs (125 to 140 atoms): 231 to 293 s each on 16 vCPUs (Intel Xeon).", "rev-vdW-DF2 single point on a slab in our DFT code, with a search for lower electronic states (125 atoms): 291 s on 16 vCPUs (Intel Xeon).", "searches for saddles and their ends with a learned potential, and not DFT (140 atoms): 14 s on one shared H100.", "rev-vdW-DF2 force constants of an adsorbate by finite differences in our DFT code, 3 runs (140 atoms): 1,697 to 2,865 s each on 16 vCPUs (AMD EPYC, Intel Xeon)."]}